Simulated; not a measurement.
{"title": "Surface group's replacement, on GaN(10-10), with one NH₂ on each top Ga and one H on each top N: aniline replaces a surface NH₂ with NHPh, releasing NH₃", "sort": "surface group's replacement", "process": "Steps of this sort occur in a surface's treatment before or during atomic layer deposition. These molecules and this surface are one of many combinations that were calculated for comparison, and need not be a working process.", "equation": "NH₂* + aniline → NHPh* + NH₃", "notation": "A star marks what is bound to the surface.", "surface": "GaN(10-10), with one NH₂ on each top Ga and one H on each top N", "molecules": ["aniline", "NH₃, ammonia"], "series": [{"series": "on several surfaces: aniline replaces a surface NH₂ with NHPh, releasing NH₃", "what_changes": "the surface", "here": "GaN(10-10), with one NH₂ on each top Ga and one H on each top N"}, {"series": "on GaN(10-10), with one NH₂ on each top Ga and one H on each top N: HY replaces a surface NH₂ with Y, releasing NH₃", "what_changes": "the molecule HY", "here": "aniline"}], "method": {"slab": "The slab was cut from the bulk crystal, with 4 bilayers and the same ending on its back. That and the lowest 2 bilayers are held. The best arrangements from annealing with the learned potential PET-MAD-S were at most 0.01 eV lower in DFT. The cell has r²SCAN+rVV10's own lattice constants. For this record DFT relaxed all but the 72 held atoms of the slab's 144 (Ga₄₈N₆₀H₃₆), in a periodic cell of 10.85 by 10.35 Å at 118° (0.99 nm²) that is 32.5 Å high.", "dft": "Plane-wave PAW DFT in our DFT code, with a cutoff of 510 eV (around which the plane waves fade out), the Γ point alone, Gaussian smearing of 0.01 eV and a dipole correction. Each gas is one molecule in a box, at the same cutoff. Structures were converged on r²SCAN+rVV10's own forces, to 0.03 eV/Å unless a doubt says otherwise, by our optimiser, in which a learned potential only chooses the next point. Each energy is then a single point with a search for lower electronic states, magnetic ones included. The values in HSE06-D3(BJ), rev-vdW-DF2, RPBE and ωB97M-V are such single points on r²SCAN+rVV10's structures, and not those methods' own minima or saddles. RPBE has no dispersion term, so can put a state that dispersion binds, as it does a large adsorbed molecule, far too high.", "search": "Paths were searched with the potential PET-MAD (PET-MAD-S 1.6, learned from r²SCAN without spin), with D3(BJ) added. From 2 choices of reacting atoms it relaxed 224 poses with the bonds half made, tried to climb from 33 of them to saddles, and drove the bonds from 20 other starts, and found 7 paths, repeats included. The choices were of these sorts: in place of an NH₂ bonded to one Ga, with the molecule's hydrogen going straight to the NH₂; in place of an NH₂ bonded to one Ga, with the molecule's proton passed on by an NH₂ bonded to one Ga. A second learned potential made 168 further searches for saddles and relaxed 200 poses of the adsorbed gas. 4 of the lowest paths were then tried in DFT. The record gives one that runs downhill from the gas if there is one, and otherwise the lowest, preferring those without side reactions. Each saddle has a negative curvature in DFT, and was followed down on both sides. A lower path, or another reaction altogether, may exist. Any barrier between the gas and the path's start wasn't searched for in DFT.", "zero_point_terms": "They are harmonic, from the vibrations of 12 atoms at and around the reacting bonds, with all the others held. Each is for r²SCAN+rVV10's own states, and needn't suit a method whose value is between others. None is given for a value whose free molecule isn't wholly among those atoms.", "warnings": "The optimiser's points go through the program's interface for dynamics, which can warn of a trajectory's energy whenever the search jumps to an unrelated structure. A real change of electronic state at a given structure shows against its single point, and is then listed as a doubt."}, "known_errors": ["This sort of step hasn't been checked against measurements. Where 17 of our saddles' energies from the gas were set against experiments, mostly for small molecules on silicon and metals, r²SCAN+rVV10 was off by 0.38 eV on average (70% of their mean size), and too low in 16. On the same structures the error was 0.30 eV (55%) in rev-vdW-DF2, 0.28 eV (51%) in RPBE.", "In 97 random steps of this kind, searched with one potential, a second search with twice the tries found a path more than 0.1 eV lower, or one with no barrier, in 16, where barriers averaged 0.9 eV. Three slower ones hadn't ended, and neither search can find a mechanism that wasn't among its routes.", "On our structures, mostly of non-metals, VASP's single points repeated 133 of r²SCAN+rVV10's barriers to 0.008 eV on average (1% of their mean size), and 159 reaction energies to 0.012 eV (1%). A finer k-mesh moved such values by under 0.01 eV on average (under 1%), and by 0.17 eV at most.", "Energies are electronic ones, extrapolated to no smearing, with no zero-point, thermal or entropy terms and no spin–orbit coupling. They hold for this slab and coverage, and the slab's size wasn't varied for this case."], "reacting_bonds": {"site_and_mechanism": "in place of an NH₂ bonded to one Ga, with the molecule's hydrogen going straight to the NH₂", "bonds_to_form": ["H152–N109", "Ga89–N145"], "bonds_to_break": ["N145–H152"], "bonds_free_to_break_or_stay": ["Ga89–N109"]}, "outcome": "Two saddles were found on the path.", "values": [{"quantity": "barrier", "definition": "The energy of saddle 1 less that of the adsorbed complex. It's the path's largest rise from a minimum to a later saddle. The path itself starts 0.20 eV above the latter, and no barrier between those two was calculated. In RPBE, another of the path's saddles or minima gives a larger value, which is the one given.", "eV": {"r²SCAN+rVV10": 1.44, "HSE06-D3(BJ)": 1.52, "rev-vdW-DF2": 1.51, "RPBE": 2.08, "ωB97M-V": 1.49}, "agreement": "The slab's 4 methods with dispersion span 0.08 eV, or 6% of r²SCAN+rVV10's value.", "zero_point_term_to_add_eV": {"r²SCAN+rVV10": 0.02}}, {"quantity": "saddle's energy from the gas", "definition": "The energy of saddle 1 less that of the reactants apart. It's negative where the saddle lies below the gas's level. In RPBE, another of the path's saddles or minima gives a larger value, which is the one given.", "eV": {"r²SCAN+rVV10": 0.71, "HSE06-D3(BJ)": 0.74, "rev-vdW-DF2": 0.88, "RPBE": 2.2, "ωB97M-V": 0.76}, "agreement": "The slab's 4 methods with dispersion agree on the sign, and span 0.17 eV, or 24% of r²SCAN+rVV10's value. RPBE, without dispersion, has the same sign as r²SCAN+rVV10."}, {"quantity": "reverse barrier", "definition": "The energy of saddle 1 less that of the path's end. It's the largest such rise on the way back from the path's end. In RPBE, another of the path's saddles or minima gives a larger value, which is the one given.", "eV": {"r²SCAN+rVV10": 1.42, "HSE06-D3(BJ)": 1.5, "rev-vdW-DF2": 1.45, "RPBE": 1.82, "ωB97M-V": 1.47}, "agreement": "The slab's 4 methods with dispersion span 0.08 eV, or 6% of r²SCAN+rVV10's value.", "zero_point_term_to_add_eV": {"r²SCAN+rVV10": 0.03}}, {"quantity": "largest rise", "definition": "Each method's own largest rise from one state to a later one, between the reactants and the products, among the states that it calculated. In r²SCAN+rVV10 it's from the adsorbed complex to saddle 1.", "eV": {"r²SCAN+rVV10": 1.44, "HSE06-D3(BJ)": 1.52, "rev-vdW-DF2": 1.51, "RPBE": 2.2, "ωB97M-V": 1.49}, "agreement": "The slab's 4 methods with dispersion span 0.08 eV, or 6% of r²SCAN+rVV10's value.", "zero_point_term_to_add_eV": {"r²SCAN+rVV10": 0.02}}, {"quantity": "adsorption energy", "definition": "The energy of the adsorbed complex less that of the reactants apart. It's negative where the gas binds, before it reacts. Only places near the reacting sites were searched.", "eV": {"r²SCAN+rVV10": -0.73, "HSE06-D3(BJ)": -0.79, "rev-vdW-DF2": -0.62, "RPBE": 0.12, "ωB97M-V": -0.73}, "agreement": "The slab's 4 methods with dispersion agree on the sign, and span 0.17 eV, or 23% of r²SCAN+rVV10's value. RPBE, without dispersion, has the opposite sign to r²SCAN+rVV10."}, {"quantity": "reaction energy", "definition": "The energy of the products apart less that of the reactants apart. It's negative where the step releases energy. The surface after was relaxed from this path's end, and may not be in its lowest form.", "eV": {"r²SCAN+rVV10": -0.2, "HSE06-D3(BJ)": -0.28, "rev-vdW-DF2": -0.12, "RPBE": 0.41, "ωB97M-V": -0.22}, "agreement": "The slab's 4 methods with dispersion agree on the sign, and span 0.16 eV, or 80% of r²SCAN+rVV10's value. RPBE, without dispersion, has the opposite sign to r²SCAN+rVV10."}, {"quantity": "reaction energy to the lowest product found", "definition": "The same equation's energy, to the lowest product of a separate search over sites and conformers, which a learned potential proposed and DFT relaxed. No path to that product was calculated. This case's series take this value. Its route or site, before it relaxed: in place of an NH₂ bonded to one Ga, with the molecule's hydrogen going straight to the NH₂. In it Ga89 is bonded to N145, N83, N95 and N80; N145 is bonded to H153, C146 and Ga89.", "eV": {"r²SCAN+rVV10": -0.32, "HSE06-D3(BJ)": -0.38, "rev-vdW-DF2": -0.24, "RPBE": 0.29, "ωB97M-V": -0.36}, "agreement": "The slab's 4 methods with dispersion agree on the sign, and span 0.14 eV, or 44% of r²SCAN+rVV10's value. RPBE, without dispersion, has the opposite sign to r²SCAN+rVV10."}, {"quantity": "reaction energy before anything leaves", "definition": "The energy of the path's end less that of the reactants apart.", "eV": {"r²SCAN+rVV10": -0.71, "HSE06-D3(BJ)": -0.77, "rev-vdW-DF2": -0.57, "RPBE": 0.38, "ωB97M-V": -0.71}, "agreement": "The slab's 4 methods with dispersion agree on the sign, and span 0.20 eV, or 28% of r²SCAN+rVV10's value. RPBE, without dispersion, has the opposite sign to r²SCAN+rVV10."}, {"quantity": "desorption energy of what leaves", "definition": "The energy of the products apart less that of the path's end. It includes the surface's relaxation afterwards, and no barrier to it was searched for.", "eV": {"r²SCAN+rVV10": 0.51, "HSE06-D3(BJ)": 0.48, "rev-vdW-DF2": 0.45, "RPBE": 0.03, "ωB97M-V": 0.49}, "agreement": "The slab's 4 methods with dispersion agree on the sign, and span 0.06 eV, or 12% of r²SCAN+rVV10's value.", "zero_point_term_to_add_eV": {"r²SCAN+rVV10": -0.08}}], "notes": ["No rate is given, since the barrier or the vibrations that were calculated don't support one."], "states": {"about": "All of these are r²SCAN+rVV10's, unless a key names another method. An atom's number is its place in the cell, and a bonded neighbour is any atom within about 1.3 times the sum of the covalent radii, which at a saddle can be a mere contact. Energies count from the surface before the step, with any arriving gas far away. An imaginary wavenumber is from DFT's curvature along a direction that the optimiser's model gave, so its size is a lower limit. Stiff vibrations are the harmonic ones above 1300 cm⁻¹, of the atoms around the reacting bonds alone. A slab's gap and edges are those of the whole thin slab at its k-points, surface states and underside included, so they aren't the material's own. Where a molecule has no bound empty level, its LUMO is a state of its box. The dipole is the whole cell's, and is positive where its positive end is on top.", "in_order": [{"state": "the surface before the step", "is": "a minimum", "lengths_Å": {"Ga89–N109": 1.89}, "stiff_vibrations_per_cm": [1581, 3352, 3426, 3542], "bonded_neighbours_Å": {"Ga89": "N109 1.89, N83 1.95, N80 1.96, N95 1.96", "N109": "H110 1.01, H111 1.02, Ga89 1.89"}, "bader_charges_e": {"Ga89": 1.69, "N109": -1.31}, "gap_eV": {"r²SCAN+rVV10": 2.59, "HSE06-D3(BJ)": 3.58}, "band_edges_from_the_vacuum_eV": {"r²SCAN+rVV10": {"highest_filled": -5.07, "lowest_empty": -2.48}, "HSE06-D3(BJ)": {"highest_filled": -5.7, "lowest_empty": -2.12}}, "dipole_e_Å": 0.32}, {"state": "the arriving gas", "is": "a molecule of C₆H₇N", "lengths_Å": {"N145–H152": 1.01}, "stiff_vibrations_per_cm": [1363, 1373, 1652, 3560, 3662], "bonded_neighbours_Å": {"N145": "H152 1.01, H153 1.01, C146 1.39", "H152": "N145 1.01"}, "bader_charges_e": {"N145": -1.15, "H152": 0.39}, "homo_lumo_gap_eV": {"r²SCAN+rVV10": 4.29, "HSE06-D3(BJ)": 5.05}}, {"state": "the adsorbed complex", "is": "a minimum off the path, the lowest that was found with the gas whole, which may lie at another site", "energy_eV": -0.73, "lengths_Å": {"N145–H152": 1.01, "H153–N106": 2.01, "C146–H104": 2.47}, "bonded_neighbours_Å": {"H104": "N103 1.01", "N106": "H108 1.02, H107 1.02, Ga88 1.90", "N145": "H152 1.01, H153 1.02, C146 1.39", "C146": "N145 1.39, C147 1.40, C151 1.40", "H152": "N145 1.01", "H153": "N145 1.02"}, "bader_charges_e": {"H104": 0.37, "N106": -1.3, "N145": -1.22, "C146": 0.42, "H152": 0.38, "H153": 0.45, "sum over the atoms from the gas": -0.03}, "gap_eV": {"r²SCAN+rVV10": 2.55, "HSE06-D3(BJ)": 3.36}, "dipole_e_Å": 0.23}, {"state": "the path's start", "is": "a minimum", "energy_eV": -0.53, "lengths_Å": {"H152–N109": 1.94, "Ga89–N145": 3.82, "N145–H152": 1.03, "Ga89–N109": 1.89}}, {"state": "saddle 1", "is": "a saddle", "energy_eV": 0.71, "lengths_Å": {"H152–N109": 1.02, "Ga89–N145": 2.36, "N145–H152": 2.25, "Ga89–N109": 2.09}, "angles_deg": {"N145–H152–N109": 101, "Ga89–N109–H152": 105, "H152–N145–Ga89": 67, "N109–Ga89–N145": 73}, "imaginary_wavenumber_per_cm": 63, "bonded_neighbours_Å": {"Ga89": "N83 1.95, N95 1.96, N80 2.05, N109 2.09, N145 2.36", "N109": "H111 1.02, H152 1.02, H110 1.03, Ga89 2.09", "N145": "H153 1.01, C146 1.36, Ga89 2.36", "H152": "N109 1.02"}, "bader_charges_e": {"Ga89": 1.74, "N109": -1.17, "N145": -1.27, "H152": 0.43}, "gap_eV": {"r²SCAN+rVV10": 1.7, "HSE06-D3(BJ)": 2.45}, "dipole_e_Å": 0.16}, {"state": "intermediate 1", "is": "a minimum", "energy_eV": 0.7, "lengths_Å": {"H152–N109": 1.02, "Ga89–N145": 2.12, "N145–H152": 2.31, "Ga89–N109": 2.2}}, {"state": "saddle 2", "is": "a saddle", "energy_eV": 0.7, "lengths_Å": {"H152–N109": 1.02, "Ga89–N145": 2.06, "N145–H152": 2.34, "Ga89–N109": 2.31}, "angles_deg": {"N145–H152–N109": 93, "Ga89–N109–H152": 99, "H152–N145–Ga89": 74, "N109–Ga89–N145": 73}, "imaginary_wavenumber_per_cm": 54, "bonded_neighbours_Å": {"Ga89": "N83 1.97, N95 1.99, N80 2.05, N145 2.06, N109 2.31", "N109": "H111 1.02, H152 1.02, H110 1.02, Ga89 2.31", "N145": "H153 1.01, C146 1.36, Ga89 2.06", "H152": "N109 1.02"}, "bader_charges_e": {"Ga89": 1.75, "N109": -1.13, "N145": -1.3, "H152": 0.4}, "gap_eV": {"r²SCAN+rVV10": 2.08, "HSE06-D3(BJ)": 2.86}, "dipole_e_Å": 0.27}, {"state": "the path's end", "is": "a minimum", "energy_eV": -0.71, "lengths_Å": {"H152–N109": 1.02, "Ga89–N145": 1.89, "N145–H152": 2.86, "Ga89–N109": 4.48}, "bonded_neighbours_Å": {"Ga89": "N145 1.89, N83 1.94, N80 1.94, N95 1.95", "N109": "H110 1.02, H111 1.02, H152 1.02", "N145": "H153 1.02, C146 1.37, Ga89 1.89", "H152": "N109 1.02"}, "bader_charges_e": {"Ga89": 1.71, "N109": -1.11, "N145": -1.34, "H152": 0.4}, "gap_eV": {"r²SCAN+rVV10": 2.16, "HSE06-D3(BJ)": 2.94}, "dipole_e_Å": 0.23}, {"state": "the surface after the step", "is": "a minimum", "lengths_Å": {"Ga89–N145": 1.9}, "stiff_vibrations_per_cm": [1359, 1475, 3428, 3437], "bonded_neighbours_Å": {"Ga89": "N145 1.90, N80 1.94, N83 1.94, N95 1.95", "N145": "H153 1.02, C146 1.38, Ga89 1.90"}, "bader_charges_e": {"Ga89": 1.7, "N145": -1.33}, "gap_eV": {"r²SCAN+rVV10": 2.18, "HSE06-D3(BJ)": 2.96}, "band_edges_from_the_vacuum_eV": {"r²SCAN+rVV10": {"highest_filled": -4.97, "lowest_empty": -2.79}, "HSE06-D3(BJ)": {"highest_filled": -5.38, "lowest_empty": -2.42}}, "dipole_e_Å": 0.14}, {"state": "the leaving gas", "is": "a molecule of NH₃", "lengths_Å": {"H152–N109": 1.01}, "stiff_vibrations_per_cm": [1670, 1670, 3471, 3592, 3593], "bonded_neighbours_Å": {"N109": "H111 1.01, H110 1.01, H152 1.01", "H152": "N109 1.01"}, "bader_charges_e": {"N109": -1.05, "H152": 0.35}, "homo_lumo_gap_eV": {"r²SCAN+rVV10": 6.23, "HSE06-D3(BJ)": 6.76}}]}, "structures": {"about": "Positions in Å of the reacting groups and the atoms that hold them, with the vacuum along +z. The slab is periodic in its plane, so two bonded atoms may be printed a cell apart. The minima and saddles are r²SCAN+rVV10's.", "the path's start": "N80 9.92 1.72 16.62; N83 7.11 0.20 16.62; Ga89 8.24 1.47 17.56; N95 7.30 3.20 17.48; N109 8.45 1.00 19.38; H110 9.41 1.01 19.69; H111 8.03 0.11 19.61; N145 6.47 2.79 20.68; C146 6.87 3.65 21.70; C147 5.96 4.13 22.65; C148 6.36 5.07 23.59; C149 7.66 5.55 23.61; C150 8.57 5.08 22.67; C151 8.18 4.14 21.72; H152 7.19 2.15 20.33; H153 5.58 2.34 20.85; H154 4.94 3.76 22.64; H155 5.64 5.43 24.31; H156 7.96 6.29 24.34; H157 9.58 5.45 22.65; H158 8.88 3.80 20.97", "saddle 1": "N80 9.85 1.72 16.69; N83 7.12 0.21 16.69; Ga89 8.10 1.52 17.75; N95 7.31 3.27 17.41; N109 9.11 0.78 19.43; H110 10.14 0.80 19.41; H111 8.73 -0.13 19.69; N145 6.70 1.85 19.62; C146 6.98 2.75 20.60; C147 6.11 3.00 21.70; C148 6.43 3.90 22.69; C149 7.62 4.63 22.66; C150 8.48 4.43 21.59; C151 8.18 3.53 20.58; H152 8.83 1.40 20.19; H153 5.77 1.48 19.79; H154 5.18 2.44 21.75; H155 5.73 4.05 23.51; H156 7.86 5.34 23.45; H157 9.40 5.02 21.51; H158 8.85 3.46 19.73", "saddle 2": "N80 9.84 1.73 16.72; N83 7.13 0.20 16.70; Ga89 8.12 1.50 17.80; N95 7.31 3.28 17.39; N109 9.39 0.63 19.53; H110 10.41 0.54 19.50; H111 8.95 -0.21 19.89; N145 7.01 1.67 19.53; C146 7.17 2.62 20.49; C147 6.21 2.82 21.52; C148 6.40 3.76 22.52; C149 7.55 4.56 22.55; C150 8.49 4.41 21.54; C151 8.30 3.47 20.52; H152 9.21 1.34 20.24; H153 6.08 1.27 19.59; H154 5.31 2.21 21.52; H155 5.65 3.87 23.28; H156 7.69 5.29 23.33; H157 9.36 5.05 21.50; H158 9.02 3.42 19.71", "the path's end": "N80 9.91 1.72 16.64; N83 7.12 0.20 16.62; Ga89 8.21 1.51 17.55; N95 7.29 3.22 17.45; N109 10.67 -0.60 20.65; H110 11.47 -0.85 21.21; H111 9.94 -0.33 21.31; N145 8.26 0.96 19.36; C146 8.14 1.71 20.50; C147 7.71 1.11 21.71; C148 7.59 1.85 22.87; C149 7.90 3.21 22.90; C150 8.34 3.81 21.72; C151 8.46 3.08 20.55; H152 10.91 0.27 20.16; H153 7.87 0.03 19.48; H154 7.46 0.05 21.71; H155 7.26 1.36 23.78; H156 7.81 3.78 23.81; H157 8.59 4.86 21.71; H158 8.81 3.58 19.66"}, "run_times": ["search for the step's paths with the learned potential PET-MAD and D3(BJ) (158 atoms): 12,253 s on 16 vCPUs (AMD EPYC).", "first guesses at the step's saddles with the learned potential PET-MAD and D3(BJ) (158 atoms): 799 s on 16 vCPUs (AMD EPYC).", "searches for saddles and their ends with a learned potential, and not DFT, 3 runs (158 atoms): 39 to 487 s each on one shared H100.", "turning groups about their bonds, with no energies: 6 s on 4 vCPUs (AMD EPYC).", "relaxations with a learned potential, and not DFT, 2 runs (154 to 158 atoms): 50 to 52 s each on one shared H100.", "checks of the proposed structures with the learned potential PET-MAD and D3(BJ), 2 runs (158 atoms): 52 to 345 s each on 8 vCPUs (AMD EPYC).", "r²SCAN+rVV10 relaxation in our DFT code, with the learned potential PET-MAD choosing the steps, 10 runs (144 to 158 atoms): 40 to 191 s each on 16 vCPUs (AMD EPYC, Intel Xeon).", "r²SCAN+rVV10 single point in our DFT code, with a search for lower electronic states, 15 runs (144 to 158 atoms): 51 to 227 s each on 16 vCPUs (AMD EPYC, Intel Xeon).", "r²SCAN+rVV10 relaxation of a molecule in our DFT code, with the learned potential PET-MAD choosing the steps, 2 runs (4 to 14 atoms): 29 to 33 s each on 8 vCPUs (AMD EPYC, Intel Xeon).", "r²SCAN+rVV10 single point of a molecule in our DFT code, with a search for lower electronic states, 2 runs (4 to 14 atoms): 40 to 43 s each on 8 vCPUs (AMD EPYC, Intel Xeon).", "r²SCAN+rVV10 search for saddles and their ends in our DFT code, with the learned potential PET-MAD choosing the steps (158 atoms): 2,856 s on 16 vCPUs (Intel Xeon).", "search for the lowest product with the learned potential PET-MAD and D3(BJ) (158 atoms): 852 s on 16 vCPUs (AMD EPYC).", "rev-vdW-DF2 single point in our DFT code, with a search for lower electronic states, 2 runs (144 to 154 atoms): 41 to 86 s each on 16 vCPUs (AMD EPYC, Intel Xeon).", "RPBE single point in our DFT code, with a search for lower electronic states, 2 runs (144 to 154 atoms): 28 to 60 s each on 16 vCPUs (AMD EPYC, Intel Xeon).", "HSE06-D3(BJ) single point in our DFT code, with a search for lower electronic states (154 atoms): 254 s on 16 vCPUs (Intel Xeon).", "ωB97M-V single point in our DFT code, with a search for lower electronic states (154 atoms): 1,313 s on 16 vCPUs (Intel Xeon).", "rev-vdW-DF2 single point of a molecule in our DFT code, with a search for lower electronic states, 2 runs (4 to 14 atoms): 13 to 44 s each on 8 vCPUs (Intel Xeon).", "RPBE single point of a molecule in our DFT code, with a search for lower electronic states, 2 runs (4 to 14 atoms): 7 to 23 s each on 8 vCPUs (Intel Xeon).", "HSE06-D3(BJ) single point of a molecule in our DFT code, with a search for lower electronic states, 2 runs (4 to 14 atoms): 30 to 34 s each on 8 vCPUs (Intel Xeon).", "ωB97M-V single point of a molecule in our DFT code, with a search for lower electronic states, 2 runs (4 to 14 atoms): 42 to 112 s each on 8 vCPUs (Intel Xeon).", "HSE06-D3(BJ) single point in our DFT code, with a search for lower electronic states (144 atoms): 12 s on one H200.", "ωB97M-V single point in our DFT code, with a search for lower electronic states (144 atoms): 33 s on one H200.", "rev-vdW-DF2 single points on 5 structures in our DFT code, with a search for lower electronic states (158 atoms): 714 s on 16 vCPUs (Intel Xeon).", "RPBE single points on 5 structures in our DFT code, with a search for lower electronic states (158 atoms): 136 s on 16 vCPUs (AMD EPYC).", "HSE06-D3(BJ) single points on 5 structures in our DFT code, with a search for lower electronic states (158 atoms): 2,238 s on 16 vCPUs (Intel Xeon).", "ωB97M-V single points on 5 structures in our DFT code, with a search for lower electronic states (158 atoms): 7,929 s on 16 vCPUs (Intel Xeon).", "r²SCAN+rVV10 force constants by finite differences in our DFT code, 6 runs (144 to 158 atoms): 568 to 1,530 s each on 16 vCPUs (AMD EPYC, Intel Xeon).", "r²SCAN+rVV10 force constants by finite differences in our DFT code, 2 runs (4 to 14 atoms): 130 to 132 s each on 8 vCPUs (Intel Xeon)."]}